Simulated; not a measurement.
{"formula": "DyPtBi", "space_group": "F-43m", "property": "optical response and colour of a metal", "method": {"name": "r²SCAN", "program": "our DFT code", "known_error": "In our tests on 21 metals, its reflectance near 633 nm missed the measured one by 4 percentage points in the median, but by 19 to 28 in copper, TiN and AuAl₂, and in an earlier test by 38 in VN."}, "notes": ["The spectrum is that of independent particles, without local fields or spin–orbit coupling. The free electrons' damping isn't calculated, but taken as 0.1 eV. The transitions between bands are smeared by 0.1 eV, and their lifetimes, which would smooth peaks and dips, are left out.", "A reflectance is a flat surface's at normal incidence, and the colour is that of its mirror reflection in daylight. They and ε are means over polarisations. The film is free-standing and has that mean ε, and the sunlight is AM1.5G. The sphere is far smaller than the wavelength, and a value for a range is a mean over photon energy.", "The 4f electrons of Dy are held in the core, so every transition from or to them is missing.", "The remaining notes are on the crystal's structure and ground state.", "Dy is calculated as trivalent, with its 4f electrons held in the core, so their moment and levels are left out. Its PAW file is pslibrary's, regenerated with an added f projector that was set by agreement with VASP.", "The ground state's values with spin–orbit coupling are our DFT code's without it, plus the changes that VASP finds in r²SCAN, since our DFT code can't add it with our PAW files that hold 4f electrons in the core."], "caution": "Some of these results are doubtful; see the notes after them.", "structure": {"cell": {"a": 6.686}, "sites": [["Dy", "4a", 0, 0, 0], ["Pt", "4c", 0.25, 0.25, 0.25], ["Bi", "4b", 0.5, 0.5, 0.5]], "relaxed_in": "r²SCAN", "starting_structure": "a calculated one from the Materials Project"}, "values": {"unscreened_plasma_energy_of_free_electrons_eV": null, "lowest_plasmon_eV": null, "interband_onset_eV": null, "reflectance_percent": {"450 nm": 53, "550 nm": 49, "633 nm": 49, "650 nm": 49}, "permittivity_at_633_nm": {"ε1": 18, "ε2": 20}, "interband_ε2": {"0.5 eV": 12, "0.75 eV": 11, "1 eV": 10, "1.25 eV": 10, "1.5 eV": 11, "2 eV": 20, "3 eV": 14, "5 eV": 11}, "colour_CIELAB": {"L*": 76, "a*": 0, "b*": -3, "C*": 3}, "sunlight_absorbed_by_an_opaque_piece_percent": 54, "daylight_through_a_10_nm_film_percent": 19, "absorption_of_a_small_sphere_in_water_um2_per_um3": {"400 to 700 nm": 11, "700 to 1350 nm": 2.4}, "mean_interband_ε2_from_800_to_2500_nm": 11}, "ground_state": {"method": "r²SCAN", "program": "our DFT code", "energy_above_hull_meV_per_atom": 0, "magnetic_order_without_4f_moments": "none"}, "notes_on_the_results": {"notes": ["In this method it is a semimetal, whose few free carriers depend on how the Fermi level is smeared. Their plasma energy comes out about 0.4 eV, which is too rough to count as a value, and the plasmon gets none either.", "Up to 8 eV, the mean ε₂ of the transitions between bands has local peaks of 24 at 2.5 eV, 15 at 4.3 eV and 13 at 5.5 eV. It is already over 1 at 0.3 eV, the lowest energy that is looked at, so no onset is given.", "Between 0.5 and 5 eV, a small sphere of it in water absorbs with its most prominent peak at 3.24 eV, where its cross-section for each volume is 32 μm² per μm³ and ε is 0.60 + 9.1i. By 5 eV that cross-section has risen further, to 45. The sphere's plasmon needs ε₁ near −3.5 and a small ε₂.", "The remaining notes are on the crystal's structure and ground state.", "The ground state's bands, in r²SCAN, touch or overlap only slightly, and that functional can close a real gap."]}, "run_times": {"this_property": ["Our DFT code, r²SCAN single point with independent-particle optics (3 atoms, 9×9×9 k-mesh, 32 empty bands): 2.2 min on 4 vCPUs (Intel Xeon)."]}}